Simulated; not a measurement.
{"formula": "CsPbBr3", "space_group": "Pnma", "property": "an insulator's quasiparticle gap, as photoemission measures it", "method": {"name": "G₀W₀, starting from the crystal as relaxed in r²SCAN+rVV10", "program": "dft", "settings": {"start": "PBE"}, "as_run": ["G₀W₀ from PBE, by the DFT code, on the structure that r²SCAN+rVV10 relaxed in the DFT code, with the screening's full dependence on frequency and without spin–orbit coupling or phonons."], "by_quantity": ["band gap, least direct gap: G₀W₀ from PBE"], "in_general": "One step of many-body perturbation theory corrects a starting functional's band edges for screened exchange and correlation. Excitons, phonons and spin–orbit coupling, which usually lower absorption edges, are left out. Started from r²SCAN it averaged 0.1 eV above 24 simple solids' measured gaps, and started from HSE06 0.3, scattering by 0.2. From r²SCAN, shallow filled d levels left gaps too narrow, by 1.4 eV in CuCl and 0.5 in ZnO, probably partly because our basis is incomplete. The DFT code calculates the quasiparticle levels. Our own scripts extrapolate them in plane waves and k-points, interpolate the corrections onto the crystal's denser bands, and for heavy atoms may estimate spin–orbit coupling from its effect in r²SCAN.", "caveats": ["One step of GW depends on its start. From PBE it usually leaves gaps too narrow, most with shallow filled d levels, or where it more than doubles PBE's gap."]}, "notes": ["G₀W₀ from PBE, by the DFT code, on the structure that r²SCAN+rVV10 relaxed in the DFT code, with the screening's full dependence on frequency and without spin–orbit coupling or phonons."], "values": {"band_gap_by_G₀W₀_from_PBE_in_eV": 3.44, "least_direct_gap_by_G₀W₀_from_PBE_in_eV": 3.44, "excess_of_the_least_direct_gap_over_the_band_gap_by_G₀W₀_from_PBE_in_eV": 0}, "structure": {"cell": {"a": 8.434, "b": 11.736, "c": 7.909}, "sites": [["Cs", "4c", 0.0727, 0.25, 0.4746], ["Pb", "4a", 0, 0, 0], ["Br", "4c", 0.4958, 0.25, 0.57], ["Br", "8d", 0.196, 0.5362, 0.6891]], "relaxed_in": "r²SCAN+rVV10", "starting_structure": "a measured one from the Crystallography Open Database"}, "notes_on_the_results": {"notes": ["Band gap by G₀W₀: 3.44 eV, direct, at Γ.", "In PBE, G₀W₀'s two edge states lie 2.00 eV apart. With bare exact exchange in place of PBE's exchange and correlation they would lie 7.4 eV apart, so screening takes back 3.9 eV. The quasiparticles' weights Z are 0.77 at the top and 0.79 at the bottom.", "Convergence: 8 k-points, with the screening and the empty bands cut off at 100 eV, give an unconverged 3.07 eV. Extrapolating the mesh, from 4 and 8 points, changes that by +0.04 eV. Extrapolating the basis, by runs with harder PAW files and cutoffs of up to 260 eV on a coarser mesh, and by a remainder that is fitted to higher cutoffs in small cells, changes it by +0.34 eV. The numerical error is about ±0.08 eV, mostly from the basis.", "Spin–orbit coupling narrows r²SCAN's gap by 1.11 eV."], "on_the_method": {"caveats": ["The numerical error is about ±0.08 eV, mostly from the basis."], "uncertainty_of_the_calculation": {"band gap": "0.08 eV"}}}, "run_times": {"this_calculation": ["G₀W₀@PBE quasiparticle energies with their ground state, 4 runs (20 atoms): from 1.9 min (1 k-point, 2,077 bands, 105 eV screening cutoff) to 8.5 min (8 k-points, 1,866 bands, 100 eV screening cutoff) on 16 vCPUs (AMD EPYC), summing to 22 min.", "G₀W₀@PBE quasiparticle energies with their ground state (20 atoms, 1 k-point, 1,866 bands, 100 eV screening cutoff): 2.3 min on 4 vCPUs (AMD EPYC).", "G₀W₀@PBE quasiparticle energies with their ground state (20 atoms, 1 k-point, 7,616 bands, 260 eV screening cutoff): 25 min on 60 vCPUs (AMD EPYC).", "r²SCAN+rVV10 single point with band energies (20 atoms, 18 k-points, bands at 1 k-point): 21 s on 4 vCPUs (AMD EPYC).", "r²SCAN single point (20 atoms, 18 k-points): 10 s on 4 vCPUs (AMD EPYC).", "r²SCAN single point (20 atoms, 72 k-points): 16 s on 16 vCPUs (Intel Xeon).", "r²SCAN single point with band energies (20 atoms, 18 k-points, bands at 47 k-points): 32 s on 16 vCPUs (Intel Xeon).", "r²SCAN single point with band energies (20 atoms, 18 k-points, bands at 4 k-points): 13 s on 4 vCPUs (AMD EPYC).", "r²SCAN+SOC single point with band energies (20 atoms, 18 k-points, with a search for the band edges over many further k-points): 11 min on 16 vCPUs (AMD EPYC).", "Together these used 34 vCPU-hours."]}}